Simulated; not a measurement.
{"formula": "SrLa2Ta2N6", "space_group": "I4/mmm", "property": "elastic stiffness", "method": {"name": "r²SCAN, from the stresses under strains of about 1% with the atoms relaxed, at 0 K", "program": "dft", "known_error": "In our tests of r²SCAN on semiconductors and insulators without moments, the bulk modulus was typically 6% from the measured one (167 crystals), and the shear modulus 4%, mostly too high (57)."}, "notes": ["The constants are the independent ones, in Voigt's notation, with x along a and y in the plane of a and b.", "The first three moduli are a polycrystal's, as Hill's means of Reuss's and Voigt's bounds, and they give the sound speeds and the Debye temperature. The hydrostatic bulk modulus is a single crystal's, in the limit of zero pressure. The minimum conductivity is Cahill's estimate of what vibrations alone would carry in the same solid fully disordered, at high temperature, and isn't the crystal's.", "An elastically stable crystal can still have unstable vibrations.", "The values leave out spin–orbit coupling."], "caution": "The crystal's structure or ground state is in some doubt; see the notes after the results.", "structure": {"cell": {"a": 4.079, "c": 20.369}, "sites": [["Sr", "2a", 0, 0, 0], ["La", "4e", 0, 0, 0.1794], ["Ta", "4e", 0, 0, 0.3957], ["N", "4e", 0, 0, 0.3021], ["N", "8g", 0, 0.5, 0.0895]], "relaxed_in": "r²SCAN", "starting_structure": "a calculated one, made by putting other elements into a structure from the Materials Project or the Crystallography Open Database and relaxing it with the learned potential PET-OMat"}, "values": {"bulk_modulus_GPa": 141, "shear_modulus_GPa": 78.5, "young_modulus_GPa": 199, "poisson_ratio": 0.26, "elastically_stable": true, "elastic_constants_GPa": {"C11": 261, "C12": 136, "C13": 69.2, "C33": 217, "C44": 61.4, "C66": 136}, "density_g_per_cm3": 7.95, "hydrostatic_bulk_modulus_GPa": 138, "bulk_modulus_bounds_GPa": [138, 143], "shear_modulus_bounds_GPa": [74.4, 82.6], "universal_anisotropy_index": 0.59, "bulk_over_shear_modulus": 1.79, "young_moduli_along_x_y_z_GPa": [184, 184, 193], "linear_compressibilities_along_x_y_z_per_TPa": [1.93, 1.93, 3.37], "longitudinal_sound_speed_km_per_s": 5.55, "transverse_sound_speed_km_per_s": 3.14, "mean_sound_speed_km_per_s": 3.49, "debye_temperature_K": 418, "minimum_lattice_thermal_conductivity_W_per_m_K": 1.1}, "ground_state": {"method": "r²SCAN", "program": "dft", "energy_above_hull_meV_per_atom": 0, "magnetic_order": "none"}, "notes_on_the_results": {"notes": ["The remaining notes are on the crystal's structure and ground state.", "In r²SCAN, a gap as narrow as this crystal's is often half the real one, or less."]}, "run_times": {"this_property": ["r²SCAN relaxation in a fixed cell for the elastic constants, 4 runs (11 atoms, 17×17×17 k-mesh): from 1.9 min (6 steps) to 8.3 min (7 steps) on 16 vCPUs (AMD EPYC), summing to 22 min."]}}